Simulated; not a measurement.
{"material": "amorphous Nd₀.₆Ta₀.₄O₁.₁₆N₀.₅ on GaN", "family": "amorphous insulators on GaN and silicon carbide", "design": {"channel": "GaN", "host": "Nd", "guest": "Ta", "share": 0.4, "nitrogen": 0.3}, "what": "one periodic stack of amorphous Nd₀.₆Ta₀.₄O₁.₁₆N₀.₅ and GaN(0001), with two interfaces", "formula": "Ga120Nd24Ta16H18N142O52", "method": "Quenched from the melt with the learned potential PET-MAD, and partly relaxed in r²SCAN (our DFT code) with the channel's inner planes held. The barriers use this stack's line-up, HSE06 edges for the channel, and dielectric-dependent PBE0 edges for the vibrating glass. The channel is two mirrored halves, whose backs are capped with hydrogen and face each other across a gap.", "check_against_measurements": {"summary": "Barriers for holes were compared with 18 photoemission values from three groups, mostly of simple oxides on GaN. A change of insulator within one group's values was 0.63 eV off, against 1.03 eV for predicting no change, but among the metal oxides alone it was hardly better than predicting no change. Barriers for electrons failed the same check (1.6 eV off, no better than no change), and oxynitrides, the interface's own dipole and the other properties are unchecked.", "properties": {"barrier for holes": {"bar": "missed, with an error in a change of 0.63 eV, where 0.5 was allowed and predicting no change gives 1.03", "least_change_taken_as_resolved": "0.65 eV"}}, "failed": {"barrier for electrons": "an error in a change of 1.63 eV, against a bar of 0.50 and 1.60 for predicting no change"}}, "known_limit": "Against 12 measured cases on GaN and SiC, ten of this method's conduction edges were within about 0.8 eV, as often high as low. MgO's was about 3 eV too low, and that of an oxide of Al and Ti 1.5 eV too high. So a change in the barrier for electrons between insulators was no better than predicting none. Where our DFT code holds a lanthanide's 4f shell in the core, it uses pslibrary's PAW files with an added f projector. That projector was set by agreement with VASP, so a repeat in VASP isn't wholly independent.", "caveats": ["The learned potential treated Nd as La. DFT has Nd with its 4f shell in the core, so the edges leave out any 4f levels.", "By our own rule, a cell is partly crystallised if its cations' strongest Bragg peak is over half a perfect crystal's. Glassy ones have 0.15 to 0.4 of it, and some lie between.", "The hybrid's gaps of these glasses can miss those of real films by about 2 eV either way. Silica's is 9.9 eV against a measured 8.9 (Afanas'ev and Stesmans, 2000), and MgO's barriers on GaN are 2.3 eV for holes and 0.1 for electrons, against a measured 1.2 and 2.8 (Supardan and colleagues, 2019)."], "quench_ps": 13.8, "partly_crystallised": false, "strongest_bragg_peak_of_the_cations": 0.306, "barriers_ev": {"electrons": 1.614, "holes": -0.583}, "r2scan_gap_at_one_k_point_ev": 0.523, "largest_force_left_ev_angstrom": 0.417, "structure_from_learned_potential": {"lattice_angstrom": [[9.567, 5.524, 0.0], [-9.567, 5.524, 0.0], [0.0, 0.0, 48.023]], "sites_fractional": [["Ga", 0.0111, 0.509, 0.584], ["Ga", 0.1743, 0.8444, 0.5841], ["Ga", 0.9864, 0.9914, 0.5839], ["Ga", 0.1689, 0.3329, 0.5826], ["Ga", 0.3344, 0.6675, 0.5784], ["Ga", 0.3405, 0.1783, 0.5831], ["Ga", 0.5148, 0.5224, 0.5845], ["Ga", 0.6546, 0.8124, 0.5864], ["Ga", 0.5045, 0.0063, 0.5842], ["Ga", 0.6672, 0.3393, 0.5889], ["Ga", 0.84, 0.6685, 0.5752], ["Ga", 0.8367, 0.1707, 0.5844], ["N", 0.1725, 0.6771, 0.5698], ["N", 0.3392, 0.009, 0.5708], ["N", 0.1621, 0.161, 0.5717], ["N", 0.3363, 0.5017, 0.5702], ["N", 0.5015, 0.8364, 0.5717], ["N", 0.5067, 0.348, 0.5717], ["N", 0.6784, 0.6718, 0.5667], ["N", 0.8201, 0.9935, 0.5722], ["N", 0.6707, 0.1747, 0.5722], ["N", 0.8377, 0.4989, 0.5723], ["N", 0.0063, 0.8366, 0.5696], ["N", 0.0045, 0.3388, 0.5701], ["Ga", 0.1664, 0.668, 0.529], ["Ga", 0.3344, 0.0013, 0.5301], ["Ga", 0.1661, 0.1655, 0.5302], ["Ga", 0.3338, 0.4989, 0.5292], ["Ga", 0.5021, 0.8356, 0.5298], ["Ga", 0.502, 0.3359, 0.5308], ["Ga", 0.6662, 0.6673, 0.5275], ["Ga", 0.8309, 0.9989, 0.5308], ["Ga", 0.6676, 0.1684, 0.531], ["Ga", 0.8328, 0.4965, 0.5298], ["Ga", 0.0026, 0.8358, 0.5287], ["Ga", 0.0003, 0.3336, 0.5298], ["N", 0.0, 0.5, 0.5168], ["N", 0.1667, 0.8333, 0.5168], ["N", 0.0, 0.0, 0.5168], ["N", 0.1667, 0.3333, 0.5168], ["N", 0.3333, 0.6667, 0.5168], ["N", 0.3333, 0.1667, 0.5168], ["N", 0.5, 0.5, 0.5168], ["N", 0.6667, 0.8333, 0.5168], ["N", 0.5, 0.0, 0.5168], ["N", 0.6667, 0.3333, 0.5168], ["N", 0.8333, 0.6667, 0.5168], ["N", 0.8333, 0.1667, 0.5168], ["Ga", 0.0, 0.5, 0.4761], ["Ga", 0.1667, 0.8333, 0.4761], ["Ga", 0.0, 0.0, 0.4761], ["Ga", 0.1667, 0.3333, 0.4761], ["Ga", 0.3333, 0.6667, 0.4761], ["Ga", 0.3333, 0.1667, 0.4761], ["Ga", 0.5, 0.5, 0.4761], ["Ga", 0.6667, 0.8333, 0.4761], ["Ga", 0.5, 0.0, 0.4761], ["Ga", 0.6667, 0.3333, 0.4761], ["Ga", 0.8333, 0.6667, 0.4761], ["Ga", 0.8333, 0.1667, 0.4761], ["N", 0.1667, 0.6667, 0.4628], ["N", 0.3333, 1.0, 0.4628], ["N", 0.1667, 0.1667, 0.4628], ["N", 0.3333, 0.5, 0.4628], ["N", 0.5, 0.8333, 0.4628], ["N", 0.5, 0.3333, 0.4628], ["N", 0.6667, 0.6667, 0.4628], ["N", 0.8333, 1.0, 0.4628], ["N", 0.6667, 0.1667, 0.4628], ["N", 0.8333, 0.5, 0.4628], ["N", 0.0, 0.8333, 0.4628], ["N", 1.0, 0.3333, 0.4628], ["Ga", 0.1667, 0.6667, 0.422], ["Ga", 0.3333, 1.0, 0.422], ["Ga", 0.1667, 0.1667, 0.422], ["Ga", 0.3333, 0.5, 0.422], ["Ga", 0.5, 0.8333, 0.422], ["Ga", 0.5, 0.3333, 0.422], ["Ga", 0.6667, 0.6667, 0.422], ["Ga", 0.8333, 1.0, 0.422], ["Ga", 0.6667, 0.1667, 0.422], ["Ga", 0.8333, 0.5, 0.422], ["Ga", 0.0, 0.8333, 0.422], ["Ga", 1.0, 0.3333, 0.422], ["N", 0.0, 0.5, 0.4087], ["N", 0.1667, 0.8333, 0.4087], ["N", 0.0, 0.0, 0.4087], ["N", 0.1667, 0.3333, 0.4087], ["N", 0.3333, 0.6667, 0.4087], ["N", 0.3333, 0.1667, 0.4087], ["N", 0.5, 0.5, 0.4087], ["N", 0.6667, 0.8333, 0.4087], ["N", 0.5, 0.0, 0.4087], ["N", 0.6667, 0.3333, 0.4087], ["N", 0.8333, 0.6667, 0.4087], ["N", 0.8333, 0.1667, 0.4087], ["Ga", 0.0, 0.5, 0.3679], ["Ga", 0.1667, 0.8333, 0.3679], ["Ga", 0.0, 0.0, 0.3679], ["Ga", 0.1667, 0.3333, 0.3679], ["Ga", 0.3333, 0.6667, 0.3679], ["Ga", 0.3333, 0.1667, 0.3679], ["Ga", 0.5, 0.5, 0.3679], ["Ga", 0.6667, 0.8333, 0.3679], ["Ga", 0.5, 0.0, 0.3679], ["Ga", 0.6667, 0.3333, 0.3679], ["Ga", 0.8333, 0.6667, 0.3679], ["Ga", 0.8333, 0.1667, 0.3679], ["N", 0.1667, 0.6667, 0.3546], ["N", 0.3333, 1.0, 0.3546], ["N", 0.1667, 0.1667, 0.3546], ["N", 0.3333, 0.5, 0.3546], ["N", 0.5, 0.8333, 0.3546], ["N", 0.5, 0.3333, 0.3546], ["N", 0.6667, 0.6667, 0.3546], ["N", 0.8333, 1.0, 0.3546], ["N", 0.6667, 0.1667, 0.3546], ["N", 0.8333, 0.5, 0.3546], ["N", 0.0, 0.8333, 0.3546], ["N", 1.0, 0.3333, 0.3546], ["H", 0.3333, 1.0, 0.3334], ["H", 0.1667, 0.1667, 0.3334], ["H", 0.3333, 0.5, 0.3334], ["H", 0.5, 0.8333, 0.3334], ["H", 0.6667, 0.6667, 0.3334], ["H", 0.6667, 0.1667, 0.3334], ["H", 0.8333, 0.5, 0.3334], ["H", 0.0, 0.8333, 0.3334], ["H", 1.0, 0.3333, 0.3334], ["Ga", 0.9845, 0.4893, 0.9982], ["Ga", 0.1608, 0.8344, 0.9973], ["Ga", 0.9826, 0.0004, 0.0025], ["Ga", 0.1612, 0.3305, 0.008], ["Ga", 0.3162, 0.6544, 0.9974], ["Ga", 0.3222, 0.1654, 0.0003], ["Ga", 0.4974, 0.4961, 1.0], ["Ga", 0.6525, 0.8271, 0.003], ["Ga", 0.4961, 0.9949, 0.9985], ["Ga", 0.6569, 0.3271, 0.9958], ["Ga", 0.8297, 0.666, 0.9987], ["Ga", 0.8443, 0.1586, 0.0022], ["N", 0.1532, 0.6619, 0.0115], ["N", 0.3307, 0.001, 0.0115], ["N", 0.1579, 0.1616, 0.0153], ["N", 0.33, 0.4974, 0.0136], ["N", 0.482, 0.823, 0.0128], ["N", 0.4928, 0.3264, 0.0125], ["N", 0.6622, 0.6638, 0.0141], ["N", 0.8169, 0.9871, 0.0173], ["N", 0.6707, 0.1631, 0.0104], ["N", 0.8215, 0.494, 0.0119], ["N", 0.9966, 0.8372, 0.0124], ["N", 0.9965, 0.3332, 0.0154], ["Ga", 0.1649, 0.6662, 0.0528], ["Ga", 0.3328, 0.9995, 0.0533], ["Ga", 0.1664, 0.1648, 0.0559], ["Ga", 0.3355, 0.5024, 0.0548], ["Ga", 0.4971, 0.8321, 0.0539], ["Ga", 0.5001, 0.3328, 0.0536], ["Ga", 0.6673, 0.6666, 0.0543], ["Ga", 0.8314, 0.9983, 0.0565], ["Ga", 0.667, 0.1667, 0.0529], ["Ga", 0.8314, 0.499, 0.0531], ["Ga", 0.9997, 0.8329, 0.0536], ["Ga", 0.9983, 0.3342, 0.0558], ["N", 0.0, 0.5, 0.0674], ["N", 0.1667, 0.8333, 0.0674], ["N", 0.0, 0.0, 0.0674], ["N", 0.1667, 0.3333, 0.0674], ["N", 0.3333, 0.6667, 0.0674], ["N", 0.3333, 0.1667, 0.0674], ["N", 0.5, 0.5, 0.0674], ["N", 0.6667, 0.8333, 0.0674], ["N", 0.5, 0.0, 0.0674], ["N", 0.6667, 0.3333, 0.0674], ["N", 0.8333, 0.6667, 0.0674], ["N", 0.8333, 0.1667, 0.0674], ["Ga", 0.0, 0.5, 0.1082], ["Ga", 0.1667, 0.8333, 0.1082], ["Ga", 0.0, 0.0, 0.1082], ["Ga", 0.1667, 0.3333, 0.1082], ["Ga", 0.3333, 0.6667, 0.1082], ["Ga", 0.3333, 0.1667, 0.1082], ["Ga", 0.5, 0.5, 0.1082], ["Ga", 0.6667, 0.8333, 0.1082], ["Ga", 0.5, 0.0, 0.1082], ["Ga", 0.6667, 0.3333, 0.1082], ["Ga", 0.8333, 0.6667, 0.1082], ["Ga", 0.8333, 0.1667, 0.1082], ["N", 0.1667, 0.6667, 0.1215], ["N", 0.3333, 1.0, 0.1215], ["N", 0.1667, 0.1667, 0.1215], ["N", 0.3333, 0.5, 0.1215], ["N", 0.5, 0.8333, 0.1215], ["N", 0.5, 0.3333, 0.1215], ["N", 0.6667, 0.6667, 0.1215], ["N", 0.8333, 1.0, 0.1215], ["N", 0.6667, 0.1667, 0.1215], ["N", 0.8333, 0.5, 0.1215], ["N", 0.0, 0.8333, 0.1215], ["N", 1.0, 0.3333, 0.1215], ["Ga", 0.1667, 0.6667, 0.1622], ["Ga", 0.3333, 1.0, 0.1622], ["Ga", 0.1667, 0.1667, 0.1622], ["Ga", 0.3333, 0.5, 0.1622], ["Ga", 0.5, 0.8333, 0.1622], ["Ga", 0.5, 0.3333, 0.1622], ["Ga", 0.6667, 0.6667, 0.1622], ["Ga", 0.8333, 1.0, 0.1622], ["Ga", 0.6667, 0.1667, 0.1622], ["Ga", 0.8333, 0.5, 0.1622], ["Ga", 0.0, 0.8333, 0.1622], ["Ga", 1.0, 0.3333, 0.1622], ["N", 0.0, 0.5, 0.1756], ["N", 0.1667, 0.8333, 0.1756], ["N", 0.0, 0.0, 0.1756], ["N", 0.1667, 0.3333, 0.1756], ["N", 0.3333, 0.6667, 0.1756], ["N", 0.3333, 0.1667, 0.1756], ["N", 0.5, 0.5, 0.1756], ["N", 0.6667, 0.8333, 0.1756], ["N", 0.5, 0.0, 0.1756], ["N", 0.6667, 0.3333, 0.1756], ["N", 0.8333, 0.6667, 0.1756], ["N", 0.8333, 0.1667, 0.1756], ["Ga", 0.0, 0.5, 0.2163], ["Ga", 0.1667, 0.8333, 0.2163], ["Ga", 0.0, 0.0, 0.2163], ["Ga", 0.1667, 0.3333, 0.2163], ["Ga", 0.3333, 0.6667, 0.2163], ["Ga", 0.3333, 0.1667, 0.2163], ["Ga", 0.5, 0.5, 0.2163], ["Ga", 0.6667, 0.8333, 0.2163], ["Ga", 0.5, 0.0, 0.2163], ["Ga", 0.6667, 0.3333, 0.2163], ["Ga", 0.8333, 0.6667, 0.2163], ["Ga", 0.8333, 0.1667, 0.2163], ["N", 0.1667, 0.6667, 0.2297], ["N", 0.3333, 1.0, 0.2297], ["N", 0.1667, 0.1667, 0.2297], ["N", 0.3333, 0.5, 0.2297], ["N", 0.5, 0.8333, 0.2297], ["N", 0.5, 0.3333, 0.2297], ["N", 0.6667, 0.6667, 0.2297], ["N", 0.8333, 1.0, 0.2297], ["N", 0.6667, 0.1667, 0.2297], ["N", 0.8333, 0.5, 0.2297], ["N", 0.0, 0.8333, 0.2297], ["N", 1.0, 0.3333, 0.2297], ["H", 0.3333, 1.0, 0.2509], ["H", 0.1667, 0.1667, 0.2509], ["H", 0.3333, 0.5, 0.2509], ["H", 0.5, 0.8333, 0.2509], ["H", 0.6667, 0.6667, 0.2509], ["H", 0.6667, 0.1667, 0.2509], ["H", 0.8333, 0.5, 0.2509], ["H", 0.0, 0.8333, 0.2509], ["H", 1.0, 0.3333, 0.2509], ["O", 0.6088, 0.2178, 0.6761], ["N", 0.1114, 0.9192, 0.7297], ["O", 0.8964, 0.3685, 0.6665], ["O", 0.4991, 0.0163, 0.6228], ["O", 0.8607, 0.8179, 0.8345], ["N", 0.9459, 0.1204, 0.9709], ["Ta", 0.639, 0.8688, 0.7037], ["Nd", 0.7158, 0.7545, 0.7932], ["N", 0.526, 0.7328, 0.7373], ["Nd", 0.4153, 0.4703, 0.6511], ["O", 0.2012, 0.2329, 0.7797], ["N", 0.514, 0.5144, 0.9614], ["Nd", 0.3442, 0.0402, 0.9315], ["O", 0.5444, 0.6994, 0.6802], ["N", 0.1382, 0.3066, 0.9249], ["N", 0.8714, 0.4106, 0.8445], ["O", 0.3007, 0.3716, 0.8712], ["Nd", 0.4528, 0.7919, 0.9305], ["O", 0.7926, 0.7759, 0.7079], ["Ta", 0.7421, 0.2675, 0.8169], ["Ta", 0.4923, 0.1537, 0.6439], ["O", 0.1301, 0.3406, 0.7283], ["O", 0.9014, 0.2393, 0.8008], ["Nd", 0.6109, 0.5563, 0.7197], ["Ta", 0.0455, 0.5557, 0.8303], ["Nd", 0.0486, 0.3213, 0.8735], ["O", 0.6455, 0.833, 0.9635], ["Ta", 0.4051, 0.7241, 0.7664], ["N", 0.6457, 0.3309, 0.628], ["N", 0.6522, 0.3537, 0.7996], ["Nd", 0.2697, 0.2234, 0.7327], ["O", 0.6217, 0.2815, 0.958], ["O", 0.3573, 0.5501, 0.7872], ["O", 0.2625, 0.1704, 0.9614], ["O", 0.5022, 0.9878, 0.9597], ["O", 0.3841, 0.4156, 0.6978], ["O", 0.8634, 0.9878, 0.7841], ["O", 0.5827, 0.581, 0.8285], ["O", 0.0776, 0.5122, 0.9058], ["Ta", 0.666, 0.6827, 0.9483], ["Ta", 0.0308, 0.3717, 0.6393], ["Nd", 0.1176, 0.3992, 0.7754], ["O", 0.892, 0.21, 0.6213], ["O", 0.0722, 0.116, 0.8599], ["O", 0.1705, 0.8542, 0.6225], ["Ta", 0.1135, 0.4614, 0.9404], ["O", 0.8109, 0.6694, 0.764], ["Nd", 0.9941, 0.6857, 0.9294], ["O", 0.7893, 0.9632, 0.6767], ["N", 0.2771, 0.6073, 0.9581], ["O", 0.7522, 0.4476, 0.7071], ["O", 0.1831, 0.3391, 0.621], ["N", 0.8119, 0.1323, 0.8882], ["Nd", 0.1426, 0.0806, 0.6463], ["Nd", 0.7627, 0.7603, 0.6511], ["O", 0.0211, 0.9912, 0.9213], ["Ta", 0.2735, 0.1855, 0.8669], ["Nd", 0.6445, 0.2938, 0.7498], ["O", 0.6329, 0.8681, 0.8638], ["Nd", 0.4263, 0.6632, 0.8409], ["N", 0.3261, 0.1695, 0.8312], ["O", 0.6301, 0.512, 0.6671], ["O", 0.2167, 0.9906, 0.8807], ["N", 0.0757, 0.5469, 0.6221], ["O", 0.4308, 0.1433, 0.7323], ["N", 0.1756, 0.4992, 0.8381], ["Nd", 0.0444, 0.7329, 0.7636], ["O", 0.5329, 0.9453, 0.6954], ["Ta", 0.6311, 0.0342, 0.8723], ["O", 0.1699, 0.8567, 0.9591], ["Ta", 0.0861, 0.6995, 0.6484], ["O", 0.8679, 0.2751, 0.7463], ["N", 0.6363, 0.1042, 0.7806], ["O", 0.4038, 0.2313, 0.8994], ["Ta", 0.9844, 0.9135, 0.7045], ["N", 0.6081, 0.1292, 0.841], ["O", 0.3575, 0.1976, 0.6219], ["Nd", 0.8601, 0.9107, 0.8811], ["N", 0.5874, 0.6691, 0.912], ["O", 0.1567, 0.9029, 0.7954], ["O", 0.8644, 0.7053, 0.8932], ["O", 0.2198, 0.6097, 0.7473], ["N", 0.3708, 0.8522, 0.8492], ["Ta", 0.7975, 0.109, 0.7694], ["N", 0.1912, 0.7029, 0.678], ["Nd", 0.4075, 0.4222, 0.9186], ["Ta", 0.0854, 0.1393, 0.9455], ["O", 0.0264, 0.8567, 0.6708], ["O", 0.5121, 0.8106, 0.8], ["O", 0.2518, 0.7942, 0.9088], ["O", 0.49, 0.3942, 0.754], ["O", 0.945, 0.9385, 0.6206], ["Nd", 0.0727, 0.0357, 0.8106], ["N", 0.0533, 0.709, 0.8512], ["O", 0.3546, 0.866, 0.7621], ["O", 0.0688, 0.1057, 0.6951], ["O", 0.5351, 0.0271, 0.9064], ["N", 0.9493, 0.4253, 0.96], ["Nd", 0.2701, 0.5558, 0.7046], ["O", 0.3296, 0.0747, 0.6688], ["N", 0.5636, 0.6571, 0.616], ["O", 0.7711, 0.0136, 0.7315], ["N", 0.8353, 0.6838, 0.9596], ["Nd", 0.407, 0.9882, 0.8068], ["Ta", 0.7407, 0.4169, 0.6677], ["Nd", 0.3307, 0.9384, 0.71], ["O", 0.1382, 0.3754, 0.6702], ["Nd", 0.44, 0.3773, 0.8015], ["O", 0.0273, 0.5514, 0.7912], ["Ta", 0.2216, 0.8276, 0.8712], ["Nd", 0.9248, 0.2162, 0.7026], ["O", 0.8834, 0.602, 0.6509], ["Nd", 0.7293, 0.182, 0.9401], ["Nd", 0.7843, 0.5905, 0.8533]]}, "structure_after_r2scan": {"lattice_angstrom": [[9.567, 5.524, 0.0], [-9.567, 5.524, 0.0], [0.0, 0.0, 48.023]], "sites_fractional": [["Ga", 0.0118, 0.5101, 0.5857], ["Ga", 0.1753, 0.8439, 0.5853], ["Ga", 0.9874, 0.9905, 0.5857], ["Ga", 0.1709, 0.3347, 0.5844], ["Ga", 0.3363, 0.6682, 0.5797], ["Ga", 0.3403, 0.1778, 0.5842], ["Ga", 0.5166, 0.5236, 0.5858], ["Ga", 0.6559, 0.8124, 0.5877], ["Ga", 0.5064, 0.006, 0.5847], ["Ga", 0.6678, 0.3383, 0.5895], ["Ga", 0.8407, 0.6696, 0.5767], ["Ga", 0.8396, 0.1722, 0.5854], ["N", 0.1737, 0.677, 0.5705], ["N", 0.3403, 0.0091, 0.5712], ["N", 0.1625, 0.1619, 0.5724], ["N", 0.3383, 0.5026, 0.5707], ["N", 0.5033, 0.8365, 0.5718], ["N", 0.5067, 0.3474, 0.5722], ["N", 0.6791, 0.6723, 0.5672], ["N", 0.8228, 0.9945, 0.5729], ["N", 0.6728, 0.1743, 0.5723], ["N", 0.8387, 0.4998, 0.5726], ["N", 0.0076, 0.8369, 0.5701], ["N", 0.0072, 0.341, 0.5708], ["Ga", 0.1665, 0.668, 0.5299], ["Ga", 0.3345, 0.0014, 0.5306], ["Ga", 0.1659, 0.1656, 0.5311], ["Ga", 0.3337, 0.4989, 0.5299], ["Ga", 0.5022, 0.8354, 0.5303], ["Ga", 0.5019, 0.3361, 0.5314], ["Ga", 0.6665, 0.6673, 0.5282], ["Ga", 0.831, 0.9988, 0.5316], ["Ga", 0.6682, 0.1684, 0.5314], ["Ga", 0.8331, 0.4969, 0.5305], ["Ga", 0.0026, 0.8358, 0.5294], ["Ga", 0.0009, 0.3341, 0.5306], ["N", 0.0, 0.5, 0.5168], ["N", 0.1667, 0.8333, 0.5168], ["N", 0.0, 0.0, 0.5168], ["N", 0.1667, 0.3333, 0.5168], ["N", 0.3333, 0.6667, 0.5168], ["N", 0.3333, 0.1667, 0.5168], ["N", 0.5, 0.5, 0.5168], ["N", 0.6667, 0.8333, 0.5168], ["N", 0.5, 0.0, 0.5168], ["N", 0.6667, 0.3333, 0.5168], ["N", 0.8333, 0.6667, 0.5168], ["N", 0.8333, 0.1667, 0.5168], ["Ga", 0.0, 0.5, 0.4761], ["Ga", 0.1667, 0.8333, 0.4761], ["Ga", 0.0, 0.0, 0.4761], ["Ga", 0.1667, 0.3333, 0.4761], ["Ga", 0.3333, 0.6667, 0.4761], ["Ga", 0.3333, 0.1667, 0.4761], ["Ga", 0.5, 0.5, 0.4761], ["Ga", 0.6667, 0.8333, 0.4761], ["Ga", 0.5, 0.0, 0.4761], ["Ga", 0.6667, 0.3333, 0.4761], ["Ga", 0.8333, 0.6667, 0.4761], ["Ga", 0.8333, 0.1667, 0.4761], ["N", 0.1667, 0.6667, 0.4628], ["N", 0.3333, 1.0, 0.4628], ["N", 0.1667, 0.1667, 0.4628], ["N", 0.3333, 0.5, 0.4628], ["N", 0.5, 0.8333, 0.4628], ["N", 0.5, 0.3333, 0.4628], ["N", 0.6667, 0.6667, 0.4628], ["N", 0.8333, 1.0, 0.4628], ["N", 0.6667, 0.1667, 0.4628], ["N", 0.8333, 0.5, 0.4628], ["N", 0.0, 0.8333, 0.4628], ["N", 1.0, 0.3333, 0.4628], ["Ga", 0.1667, 0.6667, 0.422], ["Ga", 0.3333, 1.0, 0.422], ["Ga", 0.1667, 0.1667, 0.422], ["Ga", 0.3333, 0.5, 0.422], ["Ga", 0.5, 0.8333, 0.422], ["Ga", 0.5, 0.3333, 0.422], ["Ga", 0.6667, 0.6667, 0.422], ["Ga", 0.8333, 1.0, 0.422], ["Ga", 0.6667, 0.1667, 0.422], ["Ga", 0.8333, 0.5, 0.422], ["Ga", 0.0, 0.8333, 0.422], ["Ga", 1.0, 0.3333, 0.422], ["N", 0.0, 0.5, 0.4087], ["N", 0.1667, 0.8333, 0.4087], ["N", 0.0, 0.0, 0.4087], ["N", 0.1667, 0.3333, 0.4087], ["N", 0.3333, 0.6667, 0.4087], ["N", 0.3333, 0.1667, 0.4087], ["N", 0.5, 0.5, 0.4087], ["N", 0.6667, 0.8333, 0.4087], ["N", 0.5, 0.0, 0.4087], ["N", 0.6667, 0.3333, 0.4087], ["N", 0.8333, 0.6667, 0.4087], ["N", 0.8333, 0.1667, 0.4087], ["Ga", 0.0, 0.5, 0.3679], ["Ga", 0.1667, 0.8333, 0.3679], ["Ga", 0.0, 0.0, 0.3679], ["Ga", 0.1667, 0.3333, 0.3679], ["Ga", 0.3333, 0.6667, 0.3679], ["Ga", 0.3333, 0.1667, 0.3679], ["Ga", 0.5, 0.5, 0.3679], ["Ga", 0.6667, 0.8333, 0.3679], ["Ga", 0.5, 0.0, 0.3679], ["Ga", 0.6667, 0.3333, 0.3679], ["Ga", 0.8333, 0.6667, 0.3679], ["Ga", 0.8333, 0.1667, 0.3679], ["N", 0.1667, 0.6667, 0.3546], ["N", 0.3333, 1.0, 0.3546], ["N", 0.1667, 0.1667, 0.3546], ["N", 0.3333, 0.5, 0.3546], ["N", 0.5, 0.8333, 0.3546], ["N", 0.5, 0.3333, 0.3546], ["N", 0.6667, 0.6667, 0.3546], ["N", 0.8333, 1.0, 0.3546], ["N", 0.6667, 0.1667, 0.3546], ["N", 0.8333, 0.5, 0.3546], ["N", 0.0, 0.8333, 0.3546], ["N", 1.0, 0.3333, 0.3546], ["H", 0.3333, 1.0, 0.3334], ["H", 0.1667, 0.1667, 0.3334], ["H", 0.3333, 0.5, 0.3334], ["H", 0.5, 0.8333, 0.3334], ["H", 0.6667, 0.6667, 0.3334], ["H", 0.6667, 0.1667, 0.3334], ["H", 0.8333, 0.5, 0.3334], ["H", 0.0, 0.8333, 0.3334], ["H", 1.0, 0.3333, 0.3334], ["Ga", 0.9837, 0.4845, 0.9989], ["Ga", 0.1644, 0.838, 0.9963], ["Ga", 0.9847, 0.9992, 0.0019], ["Ga", 0.1644, 0.3287, 0.0073], ["Ga", 0.3162, 0.6509, 0.9968], ["Ga", 0.324, 0.166, 0.0002], ["Ga", 0.5071, 0.4988, 0.9977], ["Ga", 0.6583, 0.8243, 0.0003], ["Ga", 0.5024, 0.9949, 0.9986], ["Ga", 0.6564, 0.3213, 0.9943], ["Ga", 0.8327, 0.6656, 0.9967], ["Ga", 0.849, 0.1621, 0.0017], ["N", 0.1543, 0.6619, 0.0109], ["N", 0.3358, 0.0023, 0.0115], ["N", 0.1602, 0.1599, 0.0155], ["N", 0.3354, 0.4959, 0.0125], ["N", 0.4871, 0.8202, 0.0118], ["N", 0.4957, 0.327, 0.0118], ["N", 0.6671, 0.6641, 0.0136], ["N", 0.8175, 0.9863, 0.0164], ["N", 0.6739, 0.1632, 0.011], ["N", 0.8208, 0.4917, 0.0113], ["N", 0.999, 0.8366, 0.0121], ["N", 0.0012, 0.3319, 0.0164], ["Ga", 0.1647, 0.6663, 0.0524], ["Ga", 0.3334, 0.9998, 0.0529], ["Ga", 0.1665, 0.1647, 0.0557], ["Ga", 0.3364, 0.5022, 0.0539], ["Ga", 0.4983, 0.8314, 0.0531], ["Ga", 0.5006, 0.3331, 0.0529], ["Ga", 0.6677, 0.6668, 0.0535], ["Ga", 0.8308, 0.9978, 0.0556], ["Ga", 0.6677, 0.167, 0.0526], ["Ga", 0.8303, 0.4987, 0.0524], ["Ga", 0.9996, 0.8327, 0.053], ["Ga", 0.999, 0.3338, 0.056], ["N", 0.0, 0.5, 0.0674], ["N", 0.1667, 0.8333, 0.0674], ["N", 0.0, 0.0, 0.0674], ["N", 0.1667, 0.3333, 0.0674], ["N", 0.3333, 0.6667, 0.0674], ["N", 0.3333, 0.1667, 0.0674], ["N", 0.5, 0.5, 0.0674], ["N", 0.6667, 0.8333, 0.0674], ["N", 0.5, 0.0, 0.0674], ["N", 0.6667, 0.3333, 0.0674], ["N", 0.8333, 0.6667, 0.0674], ["N", 0.8333, 0.1667, 0.0674], ["Ga", 0.0, 0.5, 0.1082], ["Ga", 0.1667, 0.8333, 0.1082], ["Ga", 0.0, 0.0, 0.1082], ["Ga", 0.1667, 0.3333, 0.1082], ["Ga", 0.3333, 0.6667, 0.1082], ["Ga", 0.3333, 0.1667, 0.1082], ["Ga", 0.5, 0.5, 0.1082], ["Ga", 0.6667, 0.8333, 0.1082], ["Ga", 0.5, 0.0, 0.1082], ["Ga", 0.6667, 0.3333, 0.1082], ["Ga", 0.8333, 0.6667, 0.1082], ["Ga", 0.8333, 0.1667, 0.1082], ["N", 0.1667, 0.6667, 0.1215], ["N", 0.3333, 1.0, 0.1215], ["N", 0.1667, 0.1667, 0.1215], ["N", 0.3333, 0.5, 0.1215], ["N", 0.5, 0.8333, 0.1215], ["N", 0.5, 0.3333, 0.1215], ["N", 0.6667, 0.6667, 0.1215], ["N", 0.8333, 1.0, 0.1215], ["N", 0.6667, 0.1667, 0.1215], ["N", 0.8333, 0.5, 0.1215], ["N", 0.0, 0.8333, 0.1215], ["N", 1.0, 0.3333, 0.1215], ["Ga", 0.1667, 0.6667, 0.1622], ["Ga", 0.3333, 1.0, 0.1622], ["Ga", 0.1667, 0.1667, 0.1622], ["Ga", 0.3333, 0.5, 0.1622], ["Ga", 0.5, 0.8333, 0.1622], ["Ga", 0.5, 0.3333, 0.1622], ["Ga", 0.6667, 0.6667, 0.1622], ["Ga", 0.8333, 1.0, 0.1622], ["Ga", 0.6667, 0.1667, 0.1622], ["Ga", 0.8333, 0.5, 0.1622], ["Ga", 0.0, 0.8333, 0.1622], ["Ga", 1.0, 0.3333, 0.1622], ["N", 0.0, 0.5, 0.1756], ["N", 0.1667, 0.8333, 0.1756], ["N", 0.0, 0.0, 0.1756], ["N", 0.1667, 0.3333, 0.1756], ["N", 0.3333, 0.6667, 0.1756], ["N", 0.3333, 0.1667, 0.1756], ["N", 0.5, 0.5, 0.1756], ["N", 0.6667, 0.8333, 0.1756], ["N", 0.5, 0.0, 0.1756], ["N", 0.6667, 0.3333, 0.1756], ["N", 0.8333, 0.6667, 0.1756], ["N", 0.8333, 0.1667, 0.1756], ["Ga", 0.0, 0.5, 0.2163], ["Ga", 0.1667, 0.8333, 0.2163], ["Ga", 0.0, 0.0, 0.2163], ["Ga", 0.1667, 0.3333, 0.2163], ["Ga", 0.3333, 0.6667, 0.2163], ["Ga", 0.3333, 0.1667, 0.2163], ["Ga", 0.5, 0.5, 0.2163], ["Ga", 0.6667, 0.8333, 0.2163], ["Ga", 0.5, 0.0, 0.2163], ["Ga", 0.6667, 0.3333, 0.2163], ["Ga", 0.8333, 0.6667, 0.2163], ["Ga", 0.8333, 0.1667, 0.2163], ["N", 0.1667, 0.6667, 0.2297], ["N", 0.3333, 1.0, 0.2297], ["N", 0.1667, 0.1667, 0.2297], ["N", 0.3333, 0.5, 0.2297], ["N", 0.5, 0.8333, 0.2297], ["N", 0.5, 0.3333, 0.2297], ["N", 0.6667, 0.6667, 0.2297], ["N", 0.8333, 1.0, 0.2297], ["N", 0.6667, 0.1667, 0.2297], ["N", 0.8333, 0.5, 0.2297], ["N", 0.0, 0.8333, 0.2297], ["N", 1.0, 0.3333, 0.2297], ["H", 0.3333, 1.0, 0.2509], ["H", 0.1667, 0.1667, 0.2509], ["H", 0.3333, 0.5, 0.2509], ["H", 0.5, 0.8333, 0.2509], ["H", 0.6667, 0.6667, 0.2509], ["H", 0.6667, 0.1667, 0.2509], ["H", 0.8333, 0.5, 0.2509], ["H", 0.0, 0.8333, 0.2509], ["H", 1.0, 0.3333, 0.2509], ["O", 0.6007, 0.212, 0.6764], ["N", 0.1205, 0.9243, 0.7305], ["O", 0.89, 0.3587, 0.6686], ["O", 0.501, 0.0104, 0.623], ["O", 0.8811, 0.834, 0.8368], ["N", 0.9547, 0.1165, 0.9715], ["Ta", 0.6551, 0.8685, 0.7081], ["Nd", 0.74, 0.7807, 0.797], ["N", 0.5483, 0.7355, 0.7408], ["Nd", 0.4171, 0.483, 0.6527], ["O", 0.2161, 0.2477, 0.781], ["N", 0.5448, 0.5212, 0.9594], ["Nd", 0.381, 0.0716, 0.9336], ["O", 0.5515, 0.7031, 0.6822], ["N", 0.1191, 0.3064, 0.9256], ["N", 0.8807, 0.4322, 0.8443], ["O", 0.2974, 0.3806, 0.8743], ["Nd", 0.4512, 0.7898, 0.9316], ["O", 0.7992, 0.7639, 0.7091], ["Ta", 0.7582, 0.2847, 0.8167], ["Ta", 0.4904, 0.148, 0.6436], ["O", 0.1335, 0.3447, 0.7302], ["O", 0.9205, 0.2719, 0.799], ["Nd", 0.6031, 0.5504, 0.7182], ["Ta", 0.0637, 0.582, 0.8351], ["Nd", 0.0521, 0.332, 0.8753], ["O", 0.6618, 0.8218, 0.9606], ["Ta", 0.4204, 0.732, 0.7684], ["N", 0.6468, 0.326, 0.6282], ["N", 0.6519, 0.35, 0.7988], ["Nd", 0.277, 0.2308, 0.7341], ["O", 0.6034, 0.2559, 0.9577], ["O", 0.3632, 0.5595, 0.7914], ["O", 0.266, 0.184, 0.9611], ["O", 0.5204, 0.9844, 0.9605], ["O", 0.3814, 0.4217, 0.699], ["O", 0.8857, 0.015, 0.7892], ["O", 0.5991, 0.5931, 0.8296], ["O", 0.0428, 0.5138, 0.9086], ["Ta", 0.6812, 0.6805, 0.9402], ["Ta", 0.029, 0.3744, 0.6411], ["Nd", 0.1354, 0.4147, 0.776], ["O", 0.8962, 0.2116, 0.6221], ["O", 0.0817, 0.1273, 0.8608], ["O", 0.1716, 0.8554, 0.6235], ["Ta", 0.0954, 0.461, 0.9409], ["O", 0.8564, 0.7024, 0.7733], ["Nd", 0.0147, 0.7437, 0.9252], ["O", 0.8077, 0.9597, 0.6799], ["N", 0.2708, 0.5979, 0.958], ["O", 0.7391, 0.4386, 0.7083], ["O", 0.1884, 0.3471, 0.6227], ["N", 0.8131, 0.1299, 0.8906], ["Nd", 0.1445, 0.0735, 0.6486], ["Nd", 0.7673, 0.7574, 0.6545], ["O", 0.0178, 0.9848, 0.921], ["Ta", 0.2843, 0.2017, 0.8694], ["Nd", 0.6442, 0.2877, 0.7499], ["O", 0.651, 0.8779, 0.8614], ["Nd", 0.4396, 0.6729, 0.8427], ["N", 0.3454, 0.1944, 0.834], ["O", 0.6236, 0.5053, 0.6671], ["O", 0.238, 0.0096, 0.8849], ["N", 0.0679, 0.5479, 0.6242], ["O", 0.4308, 0.1448, 0.7329], ["N", 0.1898, 0.5317, 0.8483], ["Nd", 0.0791, 0.7593, 0.7681], ["O", 0.5537, 0.9539, 0.7031], ["Ta", 0.6323, 0.0331, 0.8719], ["O", 0.1859, 0.8849, 0.9591], ["Ta", 0.085, 0.7075, 0.6514], ["O", 0.8614, 0.2745, 0.7432], ["N", 0.6516, 0.1081, 0.7811], ["O", 0.409, 0.2532, 0.9032], ["Ta", 0.9882, 0.917, 0.7065], ["N", 0.6334, 0.1442, 0.8416], ["O", 0.3544, 0.1936, 0.6229], ["Nd", 0.8711, 0.9347, 0.879], ["N", 0.546, 0.6633, 0.9108], ["O", 0.19, 0.9261, 0.8001], ["O", 0.8218, 0.7099, 0.8981], ["O", 0.2372, 0.6182, 0.7484], ["N", 0.3994, 0.8739, 0.8523], ["Ta", 0.817, 0.1242, 0.7699], ["N", 0.1932, 0.7049, 0.6798], ["Nd", 0.3852, 0.4299, 0.9219], ["Ta", 0.087, 0.1385, 0.9444], ["O", 0.0286, 0.8556, 0.6721], ["O", 0.5246, 0.8203, 0.8019], ["O", 0.2624, 0.8006, 0.9106], ["O", 0.4993, 0.4002, 0.7539], ["O", 0.9464, 0.9343, 0.6221], ["Nd", 0.0993, 0.0573, 0.8123], ["N", 0.0634, 0.728, 0.8587], ["O", 0.3686, 0.8728, 0.7637], ["O", 0.0851, 0.1116, 0.6953], ["O", 0.5402, 0.0342, 0.9066], ["N", 0.9344, 0.3874, 0.9637], ["Nd", 0.2701, 0.5576, 0.7063], ["O", 0.3295, 0.0631, 0.6692], ["N", 0.5665, 0.6601, 0.6172], ["O", 0.8068, 0.0126, 0.7338], ["N", 0.8518, 0.6895, 0.9581], ["Nd", 0.4325, 0.0017, 0.8085], ["Ta", 0.7362, 0.4107, 0.6692], ["Nd", 0.3422, 0.9454, 0.7109], ["O", 0.1391, 0.3835, 0.672], ["Nd", 0.4565, 0.3912, 0.8016], ["O", 0.0834, 0.5891, 0.7958], ["Ta", 0.2454, 0.8485, 0.8737], ["Nd", 0.9375, 0.2157, 0.7033], ["O", 0.8816, 0.6005, 0.6547], ["Nd", 0.7369, 0.1707, 0.9385], ["Nd", 0.7938, 0.6097, 0.8546]]}, "definitions": "The barrier for holes is the channel's valence edge less the insulator's, and that for electrons is the insulator's conduction edge less the channel's. By our own rule, the glass's valence edge passes over one filled level for every 20 anions, which in oxides usually puts it 0.2 to 0.7 eV under the highest, and with nitrogen can put it further. Its conduction edge passes over up to as many empty levels that are spread over fewer than ten atoms.", "run_times": ["r²SCAN and HSE06 on the channel's crystal in our DFT code (4 atoms): 11 s on 16 vCPUs (Intel Xeon).", "melt, quench and vibrations of the glass with PET-MAD, 6 runs (93 atoms): 1,713 to 1,900 s each on 4 vCPUs (AMD EPYC).", "r²SCAN relaxation of the glass in our DFT code, 6 runs (93 atoms): 199 to 787 s each on 16 vCPUs (AMD EPYC, Intel Xeon).", "levels of the glass in our DFT code, once with HSE06 and twice with dielectric-dependent PBE0, 6 runs (93 atoms): 204 to 430 s each on 16 vCPUs (AMD EPYC, Intel Xeon).", "melt and quench of the insulator on the channel with PET-MAD, 10 runs (282 atoms): 1,299 to 1,952 s each on 16 vCPUs (AMD EPYC).", "r²SCAN relaxation of the stack in our DFT code, 10 runs (372 atoms): 650 to 1,608 s each on 16 vCPUs (AMD EPYC, Intel Xeon)."]}